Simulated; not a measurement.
{"material": "WTeS on WSSe", "family": "stacked monolayers of transition-metal dichalcogenides", "design": {"first": "WSSe", "second": "WTeS"}, "what": "The band offsets of one monolayer on another. The barrier for an electron is the second sheet's conduction edge less the first's, and for a hole the first's valence edge less the second's. Where a sheet's two faces are of different elements, the one named last faces the other sheet. A polar sheet's free structure may be given either way up. No sheet's stability was tested. Structures are Cartesian, in Å.", "method": "Each free sheet is relaxed in r²SCAN+rVV10 within its structure type, after a rough relaxation in PBEsol. Its band edges against the vacuum are HSE06's, with r²SCAN's shift by spin–orbit coupling. A slightly strained common cell, relaxed in r²SCAN+rVV10, adds the dipole that joining makes. It stands for a twisted or incommensurate stack, on which the spacing and binding depend. The sheets' mixing of states and screening of each other are left out, as are excitons, and an alloy is one ordered cell. All is in VASP, without spin polarisation.", "check_against_measurements": {"summary": "Five measured barriers for electrons, all between dichalcogenides of Mo, W or Pt, were missed by 0.07 eV on average, and the difference between two that share a sheet by 0.13 eV, against 0.29 for predicting no change. Three are differences of excitons' energies that neglect their binding, so are probably too small (Baranowski 2017, Catanzaro 2023, Zhao 2024), one is converted from a valence offset (Li 2021, with Goryca 2019's gaps), and the only one from tunnelling spectra was missed by 0.26 eV (Zhang 2025). No polar sheet, no sheet of Zr, Hf or Pd, and no gap or binding energy was checked.", "properties": {"barrier for electrons": {"bar": "missed, with only five measured junctions and four independent changes, where it asks for six of each (their error in a change was 0.13 eV, against 0.29 for predicting none)", "least_change_taken_as_resolved": "0.3 eV"}}, "failed": {"barrier for holes": "an error in a change of 1.12 eV, against a bar of 0.35 and 1.07 for predicting no change, mostly through three doubtful measurements among nine"}}, "first": {"name": "WSSe", "formula": "WSeS", "structure_type": "trigonal prisms, like MoS₂", "edges_against_the_facing_vacuum_eV": {"r2SCAN": {"valence": -5.272, "conduction": -3.432}, "HSE06": {"valence": -5.459, "conduction": -3.272}, "HSE06_with_spin_orbit_shift": {"valence": -5.229, "conduction": -3.325}}, "edges_in_this_cell's_zone": ["K", "K"], "gap_eV": 1.904, "least_direct_gap_eV": 1.904, "vacuum_rise_from_far_to_facing_side_eV": -0.709, "before_relaxing": {"symbols": ["S", "W", "Se"], "cell": [[3.1702, 0.0, 0.0], [-1.5851, 2.745474, 0.0], [0.0, 0.0, 17.387262]], "positions": [[0.0, 1.830316, 7.0], [0.0, 0.0, 8.583144], [0.0, 1.830316, 10.387262]]}, "relaxed": {"symbols": ["S", "W", "Se"], "cell": [[3.237731, 0.0, 0.0], [-1.618866, 2.803957, 0.0], [0.0, 0.0, 17.230382]], "positions": [[-0.0, 1.869305, 7.0], [-0.0, 0.0, 8.529773], [-0.0, 1.869305, 10.230382]]}}, "second": {"name": "WTeS", "formula": "WTeS", "structure_type": "trigonal prisms, like MoS₂", "edges_against_the_facing_vacuum_eV": {"r2SCAN": {"valence": -5.868, "conduction": -4.512}, "HSE06": {"valence": -6.12, "conduction": -4.383}, "HSE06_with_spin_orbit_shift": {"valence": -6.078, "conduction": -4.428}}, "edges_in_this_cell's_zone": ["0.06 Å⁻¹ from Γ", "K"], "gap_eV": 1.649, "least_direct_gap_eV": 1.746, "vacuum_rise_from_far_to_facing_side_eV": 1.481, "before_relaxing": {"symbols": ["S", "W", "Te"], "cell": [[3.1702, 0.0, 0.0], [-1.5851, 2.745474, 0.0], [0.0, 0.0, 17.635568]], "positions": [[0.0, 1.830316, 7.0], [0.0, 0.0, 8.583144], [0.0, 1.830316, 10.635568]]}, "relaxed": {"symbols": ["S", "W", "Te"], "cell": [[3.349885, 0.0, 0.0], [-1.674943, 2.901086, 0.0], [0.0, 0.0, 17.371237]], "positions": [[-0.0, 1.934057, 7.0], [-0.0, 0.0, 8.476005], [-0.0, 1.934057, 10.371237]]}}, "alignment": "type II, with electrons in WTeS and holes in WSSe, 0.88 eV apart", "barriers_from_first_into_second_eV": {"electron": -1.025, "hole": 0.771}, "stack": {"principal_strains": [[-0.003, -0.003], [0.003, 0.003]], "spacing_A": 3.454, "rigid_binding_meV_per_A2": 18.0, "rise_of_second_sheet_by_the_dipole_eV": 0.077, "before_relaxing": {"symbols": ["S", "W", "Se", "S", "W", "Se", "S", "W", "Se", "S", "W", "Se", "S", "W", "Se", "S", "W", "Se", "S", "W", "Se", "S", "W", "Se", "S", "W", "Se", "S", "W", "Se", "S", "W", "Se", "S", "W", "Se", "S", "W", "Se", "S", "W", "Te", "S", "W", "Te", "S", "W", "Te", "S", "W", "Te", "S", "W", "Te", "S", "W", "Te", "S", "W", "Te", "S", "W", "Te", "S", "W", "Te", "S", "W", "Te", "S", "W", "Te", "S", "W", "Te"], "cell": [[11.639125, 0.0, 0.0], [-5.819562, 10.079779, 0.0], [0.0, 0.0, 23.940619]], "positions": [[-1.342975, 8.012131, 7.0], [-2.685951, 9.304411, 8.529773], [-1.342975, 8.012131, 10.230382], [1.790635, 7.236764, 7.0], [0.447659, 8.529043, 8.529773], [1.790635, 7.236764, 10.230382], [4.924246, 6.461396, 7.0], [3.58127, 7.753676, 8.529773], [4.924246, 6.461396, 10.230382], [8.057857, 5.686028, 7.0], [6.714881, 6.978308, 8.529773], [8.057857, 5.686028, 10.230382], [-0.447658, 4.910661, 7.0], [-1.790634, 6.202941, 8.529773], [-0.447658, 4.910661, 10.230382], [2.685952, 4.135293, 7.0], [1.342976, 5.427573, 8.529773], [2.685952, 4.135293, 10.230382], [5.819563, 3.359926, 7.0], [4.476587, 4.652205, 8.529773], [5.819563, 3.359926, 10.230382], [8.953174, 2.584558, 7.0], [7.610198, 3.876838, 8.529773], [8.953174, 2.584558, 10.230382], [0.447659, 1.809191, 7.0], [-0.895317, 3.10147, 8.529773], [0.447659, 1.809191, 10.230382], [3.581269, 1.033823, 7.0], [2.238294, 2.326103, 8.529773], [3.581269, 1.033823, 10.230382], [6.71488, 0.258455, 7.0], [5.371904, 1.550735, 8.529773], [6.71488, 0.258455, 10.230382], [4.028929, 9.562866, 7.0], [8.505515, 0.775368, 8.529773], [4.028929, 9.562866, 10.230382], [-4.476586, 8.787499, 7.0], [0.0, 0.0, 8.529773], [-4.476586, 8.787499, 10.230382], [8.069417, 0.17, 13.569382], [9.039344, 1.849963, 15.045387], [8.069417, 0.17, 16.940619], [5.159636, 5.20989, 13.569382], [6.129563, 6.889852, 15.045387], [5.159636, 5.20989, 16.940619], [5.159636, 1.849964, 13.569382], [6.129563, 3.529926, 15.045387], [5.159636, 1.849964, 16.940619], [-0.659927, 8.569816, 13.569382], [6.129563, 0.17, 15.045387], [-0.659927, 8.569816, 16.940619], [2.249855, 6.889853, 13.569382], [3.219782, 8.569815, 15.045387], [2.249855, 6.889853, 16.940619], [2.249854, 3.529927, 13.569382], [3.219782, 5.209889, 15.045387], [2.249854, 3.529927, 16.940619], [2.249854, 0.17, 13.569382], [3.219782, 1.849963, 15.045387], [2.249854, 0.17, 16.940619], [-0.659927, 5.20989, 13.569382], [0.310001, 6.889852, 15.045387], [-0.659927, 5.20989, 16.940619], [-0.659927, 1.849964, 13.569382], [0.31, 3.529926, 15.045387], [-0.659927, 1.849964, 16.940619], [5.159636, 8.569816, 13.569382], [0.31, 0.17, 15.045387], [5.159636, 8.569816, 16.940619], [-3.569708, 6.889853, 13.569382], [-2.599781, 8.569815, 15.045387], [-3.569708, 6.889853, 16.940619], [8.069417, 3.529927, 13.569382], [-2.599781, 5.209889, 15.045387], [8.069417, 3.529927, 16.940619]]}, "relaxed": {"symbols": ["S", "W", "Se", "S", "W", "Se", "S", "W", "Se", "S", "W", "Se", "S", "W", "Se", "S", "W", "Se", "S", "W", "Se", "S", "W", "Se", "S", "W", "Se", "S", "W", "Se", "S", "W", "Se", "S", "W", "Se", "S", "W", "Se", "S", "W", "Te", "S", "W", "Te", "S", "W", "Te", "S", "W", "Te", "S", "W", "Te", "S", "W", "Te", "S", "W", "Te", "S", "W", "Te", "S", "W", "Te", "S", "W", "Te", "S", "W", "Te", "S", "W", "Te"], "cell": [[11.639125, 0.0, 0.0], [-5.819562, 10.079779, 0.0], [0.0, 0.0, 24.057736]], "positions": [[-1.343138, 8.012499, 7.000449], [-2.686198, 9.304676, 8.534728], [-1.345175, 8.010492, 10.237096], [1.79119, 7.236747, 7.000174], [0.446703, 8.529514, 8.532787], [1.788439, 7.238501, 10.234551], [4.924543, 6.461784, 7.000932], [3.58138, 7.75411, 8.534026], [4.923802, 6.463147, 10.239892], [8.058153, 5.686172, 7.00079], [6.715718, 6.977854, 8.535171], [8.058518, 5.682739, 10.239675], [-0.447689, 4.910186, 7.0], [-1.791099, 6.202313, 8.532467], [-0.446552, 4.908347, 10.233181], [2.686021, 4.135406, 7.000392], [1.343451, 5.42772, 8.531297], [2.688347, 4.13842, 10.236063], [5.819795, 3.359956, 7.001693], [4.477558, 4.65334, 8.533753], [5.820571, 3.360295, 10.241276], [8.953579, 2.584247, 7.001003], [7.610924, 3.876105, 8.534388], [8.954438, 2.582595, 10.240495], [0.448313, 1.809466, 7.000529], [-0.894939, 3.100396, 8.533277], [0.450958, 1.80985, 10.238421], [3.581172, 1.03367, 7.001095], [2.239368, 2.326925, 8.534022], [3.582468, 1.034676, 10.241165], [6.71501, 0.258191, 7.000947], [5.371766, 1.550877, 8.534637], [6.712549, 0.258607, 10.241031], [4.028583, 9.562888, 7.000763], [8.504657, 0.774734, 8.534859], [4.027339, 9.563978, 10.240446], [-4.476102, 8.786951, 7.000796], [0.000309, -0.000263, 8.533893], [-4.476232, 8.786537, 10.241112], [8.070953, 0.171059, 13.69026], [9.038043, 1.850554, 15.165628], [8.069387, 0.169842, 17.057191], [5.160256, 5.206823, 13.690784], [6.128529, 6.889714, 15.164588], [5.159434, 5.210018, 17.057204], [5.160825, 1.8495, 13.688987], [6.128376, 3.529582, 15.165872], [5.159489, 1.849918, 17.057157], [-0.656455, 8.572726, 13.693783], [6.129512, 0.170566, 15.165926], [-0.660005, 8.569517, 17.057408], [2.252398, 6.887851, 13.69684], [3.21973, 8.57025, 15.165166], [2.249626, 6.889791, 17.057608], [2.248312, 3.526962, 13.695405], [3.219221, 5.208834, 15.165939], [2.249698, 3.530089, 17.05751], [2.250199, 0.170626, 13.689895], [3.219238, 1.848918, 15.165438], [2.249784, 0.169944, 17.057046], [-0.661415, 5.211995, 13.69856], [0.309634, 6.89035, 15.166214], [-0.659823, 5.209872, 17.057736], [-0.663293, 1.850633, 13.692336], [0.308703, 3.52955, 15.165889], [-0.659795, 1.850054, 17.057235], [5.160618, 8.568872, 13.689902], [0.309195, 0.16992, 15.164307], [5.159529, 8.569806, 17.057009], [-3.569023, 6.892139, 13.691481], [-2.600381, 8.570137, 15.164871], [-3.56968, 6.889769, 17.057169], [8.067561, 3.531402, 13.690313], [-2.601701, 5.210336, 15.16581], [8.069547, 3.529975, 17.05723]]}}, "run_times": ["r²SCAN+rVV10 relaxation of a free sheet in VASP, on 10×10 k-points, 2 runs (3 atoms): 247 to 328 s each on 16 vCPUs (Intel Xeon).", "r²SCAN and HSE06 bands of a free sheet in VASP, on 18×18 k-points, 2 runs (3 atoms): 421 to 591 s each on 16 vCPUs (AMD EPYC).", "r²SCAN bands of a free sheet with spin–orbit coupling in VASP, on 36×36 k-points, 2 runs (3 atoms): 406 to 524 s each on 16 vCPUs (AMD EPYC, Intel Xeon).", "r²SCAN+rVV10 search for the stack's spacing in VASP, on 2×2 k-points (75 atoms): 989 s on 60 vCPUs (Intel Xeon).", "r²SCAN+rVV10 relaxation of the stack in VASP, on 2×2 k-points (75 atoms): 924 s on 60 vCPUs (AMD EPYC).", "r²SCAN+rVV10 energy and dipole of the stack in VASP, on 2×2 k-points (75 atoms): 833 s on 60 vCPUs (AMD EPYC).", "r²SCAN+rVV10 energy and dipole of the stack's lower sheet in VASP, on 2×2 k-points (39 atoms): 286 s on 60 vCPUs (AMD EPYC).", "r²SCAN+rVV10 energy and dipole of the stack's upper sheet in VASP, on 2×2 k-points (36 atoms): 606 s on 60 vCPUs (AMD EPYC)."]}